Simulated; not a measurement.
{"reaction": "MoCpMe(CO)3 → MoMe(CO)3 + Cp", "what": "Loss of Cp from tricarbonyl(cyclopentadienyl)(methyl)molybdenum as a radical, in the gas", "ligands": {"Cp": "cyclopentadienyl", "Me": "methyl", "CO": "carbonyl"}, "about": "Each species is calculated as one uncharged molecule in vacuum, in its lowest form found, whatever its form in a real solid, liquid or vapour. Molecules are chosen to fill series, and some have never been made.", "series": ["Loss of Cp from MoCp(CO)3Z as a radical, in the gas"], "method": {"program": "The DFT code, in Gaussian basis sets, with all electrons and scalar relativity (X2C).", "structures": "Shapes, conformers and spins were searched with the learned potential OrbMol-v2. The lowest few of each spin were then relaxed in PBE0-D3(BJ), which also gave the harmonic vibrations. That used x2c-TZVPPall on C and H, and the energies' basis on other atoms.", "energies": "Single points on those structures, each with a search for lower electronic states, in x2c-TZVPPall (quadruple zeta from K on) with added diffuse functions, and with no counterpoise correction. Open shells are unrestricted, and so is a singlet where that lowers it. Each species has the spin that is lowest in ωB97M-V, which is the main method. ωB97M(2) is a double hybrid. Its second-order term can fail badly for a partly filled d shell, above all in the first row.", "CCSD(T)": "On restricted Hartree–Fock orbitals, in x2c-TZVPPall, plus MP2's change on going to x2c-QZVPPall with added diffuse functions. Hf to Hg instead have cc-pwCVTZ-PP and cc-pwCVQZ-PP, with core potentials. The valence is correlated, with any shells just under it, and the rest is frozen. It isn't extrapolated to a complete basis.", "thermal_terms": "An ideal gas at 1 bar, of rigid rotors with PBE0-D3(BJ)'s unscaled harmonic vibrations. The entropy of modes under about 100 cm⁻¹ is damped by Grimme's formula. Only one conformer counts, so entropies and free energies of floppy molecules are rough. All the methods share these terms, and the spin–orbit shift.", "charges_and_bond_orders": "Intrinsic charges and spin populations come from the DFT code's own form of intrinsic atomic orbitals, and bond orders are Wiberg–Mayer indices in similar orbitals.", "spin_orbit_coupling": "Its shift is that of self-consistent two-component PBE0, in a triple-zeta basis with spin–orbit core potentials on heavy atoms. A light degenerate radical has its first-order lowering instead, and a free F, Cl or Br atom has its hydride's shift plus that lowering (an atom's from the DFT code's built-in PBE atom)."}, "check_against_measurements": "This reaction counts as unchecked, as the check had too few cases like it. On 30 measured transition metals' bond enthalpies (nearly all to F, Cl or methyl, and none of them to Zr or Hf), ωB97M-V is off by a mean of 18 kJ/mol (4.8%), and passes the marks that were set beforehand.", "check_of_the_search": "Of 139 random reactions that were searched again, with 2.5 times the effort and other random starts, 0 of 263 species and 2 of 32 saddles came out over 4 kJ/mol lower. The largest fall in a barrier was 41 kJ/mol (13%). The reaction enthalpies moved by a mean of 0.1 kJ/mol (0.04%). That leaves out 1 whose repeat hadn't ended.", "doubts": ["Some of these results are doubtful; see the notes after them."], "products_less_reactants": {"enthalpy_at_298_K_kJ_per_mol": {"ωB97M-V": 418.6, "PBE0-D3(BJ)": 398.1, "r²SCAN-D4": 375.0, "ωB97M(2)": 456.5, "CCSD(T)": 438.8}, "agreement": "The 5 values agree on its sign. They span 81 kJ/mol, or 19% of ωB97M-V's.", "its_parts_kJ_per_mol": {"ωB97M-V electronic energy": 441.4, "spin–orbit shift": -0.3, "PBE0-D3(BJ) zero-point energy": -29.2, "heating to 298 K": 6.8}, "PBE0-D3(BJ)_entropy_at_298_K_J_per_mol_K": 224, "ωB97M-V_Gibbs_energy_at_1_bar_kJ_per_mol": {"298 K": 352, "500 K": 306, "700 K": 262}, "D3(BJ)_dispersion's_part_of_PBE0's_value_kJ_per_mol": 24.0}, "the_broken_bond_in_PBE0-D3(BJ)": {"ligand": "Cp", "binds": "by 5 of its 5 possible donor atoms", "distances_Å": {"Mo–C": [2.318, 2.318, 2.355, 2.355, 2.376]}, "sum_of_those_bonds'_orders": 1.21, "ligand's_intrinsic_charge_e": -0.23, "ligand's_Bader_charge_e": -0.32, "electronic_energy_to_part_the_unrelaxed_fragments_kJ_per_mol": 550, "their_relaxation_afterwards_kJ_per_mol": {"the rest": -111, "the ligand": -17}}, "ceilings_on_the_rate": {"method": "A rough ceiling, as no path was searched: the equilibrium constant, times the rate at which the two products would rejoin if every collision of hard spheres 5 Å across did so, and at most kT/h. A barrier to rejoining, a change of spin or the need to line up makes the real rate lower, perhaps by powers of ten. It's the forward rate alone, in the high-pressure limit, so a small molecule at a reactor's pressure can be far slower, and a surface far faster. The rates aren't checked against measurements, and an error of 10 kJ/mol changes one 8-fold at 300 °C. The methods share their entropies, whose error can be tenfold too, and isn't in the spread.", "200 °C": {"log10_of_the_rate_per_s": {"PBE0-D3(BJ)": -22.5, "r²SCAN-D4": -19.9, "ωB97M(2)": -28.9, "CCSD(T)": -27.0}, "spread_across_methods_in_powers_of_ten": 9.0, "in_ωB97M-V": {"set_by": "the products' parting", "ΔH_kJ_per_mol": 420, "log10_of_the_prefactor_of_exp(−ΔH/RT)_per_s": 21.6}}, "300 °C": {"log10_of_the_rate_per_s": {"PBE0-D3(BJ)": -14.9, "r²SCAN-D4": -12.8, "ωB97M(2)": -20.2, "CCSD(T)": -18.6}, "spread_across_methods_in_powers_of_ten": 7.4, "in_ωB97M-V": {"set_by": "the products' parting", "ΔH_kJ_per_mol": 420, "log10_of_the_prefactor_of_exp(−ΔH/RT)_per_s": 21.5}}, "400 °C": {"log10_of_the_rate_per_s": {"PBE0-D3(BJ)": -9.5, "r²SCAN-D4": -7.7, "ωB97M(2)": -14.0, "CCSD(T)": -12.7}, "spread_across_methods_in_powers_of_ten": 6.3, "in_ωB97M-V": {"set_by": "the products' parting", "ΔH_kJ_per_mol": 419, "log10_of_the_prefactor_of_exp(−ΔH/RT)_per_s": 21.4}}}, "species": [{"species": "MoCpMe(CO)3", "name": "tricarbonyl(cyclopentadienyl)(methyl)molybdenum", "formula": "C9H8MoO3", "spin": "singlet", "spins_tried": ["singlet", "triplet", "quintet"], "starts_relaxed": {"by the learned potential": 38, "by DFT, until clearly higher": 3}, "in_PBE0-D3(BJ)": {"bonds_to_the_centre": [{"ligand": "Cp", "count": 1, "binds": "by 5 of its 5 possible donor atoms", "distances_Å": {"Mo–C": [2.318, 2.318, 2.355, 2.355, 2.376]}, "sum_of_those_bonds'_orders": 1.21, "ligand's_intrinsic_charge_e": -0.23}, {"ligand": "Me", "count": 1, "distances_Å": {"Mo–C": 2.298}, "bond_order": 0.63, "relaxed_force_constant_N_per_m": 142, "ligand's_intrinsic_charge_e": -0.2}, {"ligand": "CO", "count": 3, "distances_Å": {"Mo–C": 1.971}, "bond_order": 0.99, "relaxed_force_constant_N_per_m": 280, "ligand's_intrinsic_charge_e": -0.05}], "angles_degrees": {"C–Mo–C": [72, 78, 104, 131], "C–Mo–Cp": [111, 119, 127]}, "centre's_charge_e": {"intrinsic": 0.58, "Bader": 1.39}, "dipole_moment_D": 3.94, "highest_filled_level_eV": -6.41, "orbital_gap_eV": 5.11, "zero_point_energy_kJ_per_mol": 386.9, "entropy_at_298_K_J_per_mol_K": 474, "strongest_harmonic_infrared_bands_[cm⁻¹,km/mol]": [[518, 63], [592, 62], [830, 67], [2047, 2094], [2121, 751]], "atoms_Å": "Mo 0.000 0.000 0.000; C 0.815 1.625 1.439; C -0.541 1.373 1.788; C -1.356 1.792 0.707; C -0.506 2.301 -0.302; C 0.832 2.199 0.143; H 1.677 1.439 2.060; H -0.890 0.962 2.722; H -2.433 1.746 0.666; H -0.824 2.685 -1.258; H 1.707 2.515 -0.402; C -0.572 -0.023 -2.226; H -0.513 -0.998 -2.702; H 0.099 0.661 -2.746; H -1.595 0.344 -2.308; C -1.451 -1.312 -0.243; O -2.319 -2.043 -0.388; C 1.515 -0.756 -1.009; O 2.403 -1.158 -1.608; C 0.582 -1.460 1.192; O 0.919 -2.311 1.881"}}, {"species": "MoMe(CO)3", "name": "tricarbonyl(methyl)molybdenum", "formula": "C4H3MoO3", "spin": "doublet", "⟨S²⟩_in_ωB97M-V": 0.76, "spins_tried": ["doublet", "quartet", "sextet"], "starts_relaxed": {"by the learned potential": 42, "by DFT, until clearly higher": 6}, "in_PBE0-D3(BJ)": {"bonds_to_the_centre": [{"ligand": "Me", "count": 1, "distances_Å": {"Mo–C": 2.125}, "bond_order": 0.76, "relaxed_force_constant_N_per_m": 190, "ligand's_intrinsic_charge_e": -0.34}, {"ligand": "CO", "count": 3, "distances_Å": {"Mo–C": 1.946}, "bond_order": 1.21, "relaxed_force_constant_N_per_m": 258, "ligand's_intrinsic_charge_e": -0.08}], "angles_degrees": {"C–Mo–C": [91, 125]}, "centre's_charge_e": {"intrinsic": 0.57, "Bader": 1.37}, "centre's_intrinsic_spin_population": 0.32, "dipole_moment_D": 2.7, "highest_filled_level_eV": -6.25, "orbital_gap_eV": 2.15, "zero_point_energy_kJ_per_mol": 152.4, "entropy_at_298_K_J_per_mol_K": 413, "strongest_harmonic_infrared_bands_[cm⁻¹,km/mol]": [[345, 42], [397, 25], [492, 46], [2009, 2784], [2100, 577]], "atoms_Å": "Mo 0.000 0.000 0.000; C -1.356 -0.863 1.390; H -2.068 -1.498 0.851; H -0.795 -1.465 2.114; H -1.892 -0.061 1.909; C 1.452 1.205 0.478; O 2.297 1.910 0.804; C -0.520 1.156 -1.477; O -0.871 1.833 -2.335; C 1.184 -1.014 -1.165; O 1.866 -1.651 -1.833"}}, {"species": "Cp", "name": "cyclopentadienyl radical", "formula": "C5H5", "smiles": "[CH]1C=CC=C1", "spin": "doublet", "⟨S²⟩_in_ωB97M-V": 0.767}], "notes_on_the_results": {"doubts": ["The reaction energy by ωB97M(2) lies 38 kJ/mol outside the range of ωB97M-V, PBE0-D3(BJ) and r²SCAN-D4. Either side may be wrong, as where one determinant describes a species badly."]}, "run_times": ["search over shapes, conformers and spins, with the learned potential OrbMol-v2, 3 runs (10 to 21 atoms): 20 to 168 s each on 4 vCPUs (AMD EPYC).", "PBE0-D3(BJ) relaxations and vibrations, in the DFT code (21 atoms): 324 s on 16 vCPUs (AMD EPYC).", "single points in four functionals, with PBE0's charges and bond orders, in the DFT code (21 atoms): 127 s on 16 vCPUs (AMD EPYC).", "PBE0-D3(BJ) relaxations and vibrations, in the DFT code (11 atoms): 685 s on 8 vCPUs (AMD EPYC).", "single points in four functionals, with PBE0's charges and bond orders, in the DFT code (11 atoms): 109 s on 8 vCPUs (AMD EPYC).", "PBE0-D3(BJ) relaxations and vibrations, in the DFT code (10 atoms): 28 s on 4 vCPUs (AMD EPYC).", "single points in four functionals, with PBE0's charges and bond orders, in the DFT code (10 atoms): 54 s on 4 vCPUs (AMD EPYC).", "PBE0 single points without and with spin–orbit coupling, in the DFT code (21 atoms): 19 s on 8 vCPUs (AMD EPYC).", "CCSD(T) in a triple-zeta basis, and MP2 in a quadruple-zeta one, in the DFT code (21 atoms): 34 s on one H200.", "PBE0 single points without and with spin–orbit coupling, in the DFT code, 2 runs (10 to 11 atoms): 14 to 83 s each on 4 vCPUs (AMD EPYC).", "CCSD(T) in a triple-zeta basis, and MP2 in a quadruple-zeta one, in the DFT code (11 atoms): 809 s on 16 vCPUs (AMD EPYC).", "CCSD(T) in a triple-zeta basis, and MP2 in a quadruple-zeta one, in the DFT code (10 atoms): 66 s on 8 vCPUs (AMD EPYC).", "PBE0-D3(BJ) single points of the two unrelaxed fragments, in the DFT code (11 atoms): 14 s on 8 vCPUs (AMD EPYC)."]}